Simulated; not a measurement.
{"formula": "BaLaMnS4", "space_group": "Cmcm", "property": "plasma frequency and Fermi velocity", "method": {"name": "r²SCAN", "program": "The DFT code and BoltzTraP2 26.3.1", "known_error": "In our tests on 28 metals, its plasma frequencies missed the measured ones by 13% in the median and were mostly too high, most of all in the magnets Fe and FeSn, at 1.7 and 2.6 times the measured."}, "notes": ["BoltzTraP2 interpolated the bands from 1956 irreducible k-points. The sums over the Fermi surface are at 300 K, without spin–orbit coupling. The plasma frequency is Drude's, unscreened. All electrons are taken to have one mean free path λ, which isn't calculated. Correlations that make electrons heavier are left out.", "These are the figures of the magnetic order that is given, and can change much with that order.", "The remaining notes are on the crystal's structure and ground state.", "Without a U, r²SCAN can turn an insulating sulfide or selenide with moments into a metal, as r²SCAN did GaV₄S₈ in our tests, though most such metals had no gap in HSE06 either.", "r²SCAN can give a metal moments that are too large, or that the real one lacks, and can choose the wrong order."], "values": {"plasma_frequency_eV": 1.53, "rms_fermi_velocity_1e5_m_per_s": 4.21, "resistivity_times_mean_free_path_1e-16_ohm_m2": 96.1, "lowest_plasma_frequency_eV": 0.8, "highest_plasma_frequency_eV": 1.8, "resistivity_times_mean_free_path_along_best_axis_1e-16_ohm_m2": 70.5, "resistivity_times_mean_free_path_along_worst_axis_1e-16_ohm_m2": 259, "spin_polarisation_of_current_percent": 100}, "structure": {"cell": {"a": 6.584, "b": 15.233, "c": 6.623}, "sites": [["Ba", "4c", 0, 0.1067, 0.25], ["La", "4c", 0, 0.3829, 0.25], ["Mn", "4c", 0, 0.7529, 0.25], ["S", "4c", 0, 0.5715, 0.25], ["S", "4c", 0, 0.9097, 0.25], ["S", "8d", 0.25, 0.25, 0]], "relaxed_in": "r²SCAN", "starting_structure": "a calculated one from the Alexandria database"}, "ground_state": {"method": "r²SCAN", "program": "dft", "energy_above_hull_meV_per_atom": 68, "magnetic_order": "ferromagnetic"}, "notes_on_the_results": {"notes": ["The plasma frequency is 1.80 eV along c, 1.76 along a and 0.80 along b, with a root mean square of 1.53.", "The resistivity times λ is 70.5 × 10⁻¹⁶ Ω m² along c, 76.0 along a and 259 along b, with a harmonic mean of 96.1.", "The mean plasma frequency is 1.53 eV for the majority spin and 0.00 eV for the minority spin, which add in squares. In these sums the two spins have 0.12 and 0.00 states per eV and atom. With one relaxation time, the current's spin polarisation is 100%, in favour of the majority spin."]}, "run_times": {"this_property": ["r²SCAN single point with band energies, 13 runs (14 atoms, 288 k-points, spin-polarised): from 26 s (bands at 117 k-points) to 82 s (bands at 489 k-points) on 16 vCPUs (AMD EPYC), summing to 11 min.", "BoltzTraP2, band interpolation and Boltzmann transport, 5 runs (14 atoms, 5 bands): from 3 s (50 irreducible k-points) to 20 s (1,956 irreducible k-points) on 4 vCPUs (Intel Xeon), summing to 36 s.", "Together these used 3.0 vCPU-hours."]}}